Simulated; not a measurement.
{"step": "Rh(C2H4)2(acac)* → Rh(C2H4)2* + acac*", "covered_by": "O*, 14 in the cell, or 7.9 a nm²", "abbreviations": {"acac": "acetylacetonate, C5H7O2"}, "face": "Rh(211)", "about": "Part of a network of reactions for the thermal atomic layer deposition of Rh on itself. The slab was cut from the crystal at rev-vdW-DF2's lattice (a = 3.811 Å), and is 8.4 Å thick, with its lowest 50% of atoms held. It has (111) terraces three atoms wide, between (100) steps. In rev-vdW-DF2's tests of this slab with Cl, CO and an adatom, a finer k-mesh than the energies' moved an energy of adsorption by up to 0.02 eV (1.3%), a wider cell (where the site was the same) by 0.006 eV (0.4%), and more held layers by 0.03 eV (1.7%), where the percentages are of those energies' mean size. The clean slab has no moment in rev-vdW-DF2, but r²SCAN+rVV10 has a magnetic state that is 2 meV an atom lower, which isn't used.", "method": "Plane-wave PAW DFT in our DFT code. rev-vdW-DF2 made the structures and vibrations, from starts that learned potentials proposed, and r²SCAN+rVV10, optB88-vdW and RPBE are single points on those structures. optB88-vdW is close kin to rev-vdW-DF2, so their agreement shows little. RPBE has no dispersion, so it binds large fragments too weakly, to the slab and to each other. A star marks what is adsorbed. Energies are electronic, with no zero-point energy unless they say so. PET-MAD ran with D3 dispersion. The slab is Rh120, with its lowest 60 atoms held, in a cell of 1.78 nm² by 27.5 Å, with a dipole correction. Its k-mesh is 2×2 shifted for structures and 2×2 shifted for energies, which are extrapolated from a Gaussian smearing of 0.2 eV. Each energy had a search for lower electronic states. rev-vdW-DF2's also tested for a magnet, and the other methods have spin only where it found one. In a bond or a structure the slab's atoms are marked (s) and the layer's (l), and z is from the slab's highest atom under the layer alone. Atoms count as bonded within 1.22 times the sum of their covalent radii plus 0.1 Å, and hollows of different stacking aren't told apart. Wavenumbers are with the slab held still, so by the reduced mass the stretch of a bond to one of its atoms is too low, by up to about half where that atom is much the lighter. The layer is held still too, so the stretch of a heavy atom's bond to one of its light atoms can be several times too low. The layer's copies are spectators, and whatever the equation names is added to them. Every structure has that same count, which stay whole on the slab but are arranged anew, and its energy is taken against the layer alone, as its own search arranged it, which needn't be the lowest way. What is added can squeeze the spectators into the rest of a small cell, which can cost more than on a wide face at this coverage. Only a metal atom that is added, bare or in a complex, may bond to spectators, and not if one of its ligands is their like. Any other bond to one counts as another species, and so as another step. Whether such a layer would form, or last at a process's temperature, isn't tested here. Each reactant and product is at its lowest found, in a cell of its own with the whole layer. But Rh(C2H4)2(acac)* was sought by landing the free molecule, so a lower form may lie behind a barrier. A path may pass through such a form, and the values still count from the given one.", "the_layer_alone_in_rev-vdW-DF2": {"copies_by_their_bonds": {"O to 3 Rh": 13, "O to 2 Rh": 1}}, "search": "The learned potential PET-MAD began 32 scans, tried tops in 80 further arrangements of the spectators, and refined the lowest. DFT tried 3 of its lowest paths, and a lower one may exist. Moves between sites, of the spectators too, are taken to be faster than the step.", "known_errors": ["Against 15 barriers of small molecules on Ru, Rh, Ir and NiAl, derived from measurements (three are those of functionals that match molecular beams, one of them RPBE), the mean absolute error was 0.41 eV (46% of the mean size) in rev-vdW-DF2, 0.50 (55%) in r²SCAN+rVV10, 0.35 (39%) in optB88-vdW and 0.16 (18%) in RPBE. On average rev-vdW-DF2 put the 7 from the gas 0.56 eV (77%) too low, the 5 splittings on the surface 0.29 eV (31%) too low and the 3 recombinations 0.28 eV (22%) too high. In rev-vdW-DF2, 29 differences between them of over 0.2 eV (0.87 on average) were 58% off, and 86% had the right sign. So rev-vdW-DF2 missed our pass mark (0.2 eV and 25%, with differences under 50% off and 85% right in sign). RPBE met it. Trends between faces are barely tested. No measured case had a halogen, a precursor or a large ligand, or was on Mo or a silicide.", "In all 26 whole reactions that were checked against tabulated enthalpies (of metal halides, carbonyls and RuO₄), all four methods put the way from the gaseous precursor to the film too far uphill, by a mean 1.6 to 1.9 eV a molecule (47% to 57% of the mean size). Their spread doesn't show this error, and how it's shared among the steps is unknown.", "That check is of clean faces. Among spectators only two values were checked, water's binding among O on Ru and CO's barrier to burning among O on Rh (with 0.44 of a layer, against the measured 0.5), and the mean absolute error was 0.18 eV (20% of the mean size) in rev-vdW-DF2, 0.33 (37%) in r²SCAN+rVV10, 0.18 (21%) in optB88-vdW and 0.27 (30%) in RPBE. These are too few for a pass.", "A lower arrangement may exist. A fragment that is no step's reactant has seldom had such a start.", "Of 161 random states and tops on covered faces, a search twice as long from another seed found one lower by over 0.1 eV for 29 (18%), by 1.12 eV at most, and only a higher one for 25. It found one for 1 of the 2 that had none.", "In 14 random cases with no spin in the narrower cells, VASP's r²SCAN+rVV10 gave the saddles' heights over their two ends within 0.008 eV of this program's on average (1.0% of their mean size), and 0.04 eV at worst."], "outcome": "The top is a saddle that was converged on DFT's forces, with a negative curvature along its mode. DFT relaxations from its two sides gave the structures before and after it. Those could stop at 0.05 eV/Å, so either may be a shelf and no true minimum. It's the highest point of a path of several stages, not all of which DFT followed. The reactants are still whole on both sides of this saddle, so it only changes how they're bound. A further search went on from there towards the products, and its top lies 0.19 eV lower in rev-vdW-DF2.", "top_above_the_reactants_eV": {"covered": {"rev-vdW-DF2": 1.49, "r²SCAN+rVV10": 1.37, "optB88-vdW": 1.57, "RPBE": 2.56, "range": "1.19 eV, 68% of their mean size (0.20 eV without RPBE)"}, "clean": {"rev-vdW-DF2": 0.44, "r²SCAN+rVV10": 0.53, "optB88-vdW": 0.37, "RPBE": 0.17}}, "top_above_the_free_molecule_eV": {"covered": {"rev-vdW-DF2": -0.16, "r²SCAN+rVV10": -0.67, "optB88-vdW": -0.42, "RPBE": 2.89, "range": "3.56 eV, 344% of their mean size (0.51 eV without RPBE)", "signs": "differ, but only by RPBE's"}, "clean": {"rev-vdW-DF2": -2.32, "r²SCAN+rVV10": -2.85, "optB88-vdW": -2.39, "RPBE": 0.13}}, "rise_of_the_top_from_the_clean_face_eV": {"rev-vdW-DF2": 2.17, "r²SCAN+rVV10": 2.18, "optB88-vdW": 1.98, "RPBE": 2.76, "range": "0.78 eV, 34% of their mean size (0.20 eV without RPBE)", "signs": "agree"}, "rates": {"about": "By transition-state theory, at kT/h over the highest in free energy of the top and the two sides, with no tunnelling, diffusion or count of equivalent paths. Where two fragments meet, a constant is per site, and is to be multiplied by both coverages. The adsorbate's atoms vibrate harmonically on a rigid slab, with imaginary modes and those under 50 cm⁻¹ raised to that, which understates the entropy of what is loosely bound. They leave out the layer's own vibrations and the entropy of its arrangements. The products apart have no energy here, so no rise to them is counted.", "°C": [200, 300, 400], "forward": {"rev-vdW-DF2_zero_point_change_to_the_top_eV": -0.08, "rev-vdW-DF2_prefactor_over_the_top_at_300_°C_per_s": "3.6e+12", "log10_rate_constant_per_s": {"rev-vdW-DF2": [-2.5, 0.2, 2.1], "r²SCAN+rVV10": [-1.2, 1.3, 3.0], "optB88-vdW": [-3.3, -0.5, 1.5], "RPBE": [-13.9, -9.2, -5.9], "range": [12.7, 10.5, 8.9], "range_without_RPBE": [2.1, 1.8, 1.5]}}, "from_the_gas": {"about": "Of an ideal gas that is trapped at every collision, and then either leaves or takes this step, on 15 sites a nm². It assumes a free way to where the path begins, which may be a ready hole in the layer, so the real chance may be orders of magnitude lower.", "collisions_per_site_and_s_at_10_Pa": [5000.0, 4600.0, 4200.0], "log10_chance_per_collision_if_the_way_in_is_free": {"rev-vdW-DF2": [-5.0, -5.2, -5.3], "r²SCAN+rVV10": [-0.1, -0.8, -1.5], "optB88-vdW": [-2.3, -2.9, -3.3], "RPBE": [-37.5, -32.0, -28.1], "range": [37.4, 31.2, 26.6], "range_without_RPBE": [4.9, 4.4, 3.8]}}}, "in_rev-vdW-DF2": {"apart": {"Rh(C2H4)2(acac)*": "C to 1 Rh"}, "along_the_path": {"before": {"eV_against_the_top_on_the_structures_mesh": -0.7, "parting_Rh1–O27_Å": 2.05, "bonded": "Rh to 2 Rh; O to 1 Rh; C to 1 Rh"}, "top": {"eV_against_the_top_on_the_structures_mesh": 0.0, "parting_Rh1–O27_Å": 2.39, "bonded": "Rh to 2 Rh; O to 1 Rh; C to 1 Rh"}, "after": {"eV_against_the_top_on_the_structures_mesh": -0.59, "parting_Rh1–O27_Å": 2.2, "bonded": "Rh to 2 Rh; O to 1 Rh; C to 1 Rh; Rh to a spectator's O"}}, "at_the_top": {"bonds_to_the_slab_Å": {"Rh1–Rh(s)": [2.59, 2.81], "O19–Rh(s)": [2.16], "C20–Rh(s)": [2.18]}, "own_bonds_Å": {"Rh1–C2": 2.11, "Rh1–C5": 2.15, "C2–C5": 1.41, "Rh1–C8": 2.17, "Rh1–C11": 2.16, "C8–C11": 1.4, "C14–C18": 1.5, "C18–O19": 1.26, "C18–C20": 1.48, "C20–C22": 1.49, "C22–C23": 1.5, "Rh1–O27": 2.39, "C22–O27": 1.24}, "bader_charge_e": 0.4, "bader_charges_e": {"Rh1": 0.54, "C2": -0.08, "C5": -0.08, "C8": -0.07, "C11": -0.07, "C14": 0.01, "C18": 0.81, "O19": -1.08, "C20": -0.14, "C22": 0.9, "C23": 0.0, "O27": -1.11}, "work_function_eV": {"the_layer_alone": 5.82, "with_it": 4.78}, "wavenumbers_cm-1": "15 60 74 76 96 104 109 119 120 126 133 138 152 165 176 200 227 231 248 251 345 370 374 429 455 466 482 544 600 637 646 663 794 803 833 872 879 902 938 946 954 959 961 971 976 1004 1030 1134 1172 1184 1185 1203 1232 1286 1331 1333 1391 1398 1403 1409 1416 1421 1476 1485 1497 1557 2925 2937 2995 3004 3010 3012 3033 3036 3038 3058 3063 3079 3101 3127 3130", "to_the_nearest_spectators_Å": ["H21–O(l) 2.19", "H3–O(l) 2.36", "H7–O(l) 2.45"], "structure_Å": "Rh1 0.00 0.00 1.78; C2 1.53 1.38 2.22; H3 1.81 1.87 1.28; H4 2.36 0.90 2.76; C5 0.37 1.80 2.90; H6 0.25 1.65 3.97; H7 -0.25 2.58 2.46; C8 0.49 -1.04 3.62; H9 -0.45 -1.46 3.98; H10 1.02 -0.38 4.32; C11 1.19 -1.63 2.56; H12 2.25 -1.43 2.40; H13 0.80 -2.52 2.07; C14 -4.65 2.23 2.54; H15 -5.66 2.11 2.12; H16 -4.37 3.28 2.60; H17 -4.67 1.81 3.57; C18 -3.65 1.45 1.75; O19 -2.47 1.89 1.67; C20 -4.00 0.09 1.29; H21 -5.08 -0.09 1.30; C22 -3.29 -0.90 2.16; C23 -4.13 -2.04 2.68; H24 -4.86 -1.65 3.41; H25 -3.49 -2.79 3.15; H26 -4.72 -2.49 1.86; O27 -2.12 -0.79 2.55; Rh(s) -1.12 -1.19 -0.22; Rh(s) -1.43 1.41 -0.17; Rh(s) -3.49 -0.23 -0.81; O(l) -6.13 -1.68 0.21; O(l) 3.52 3.39 0.70; O(l) -0.47 3.27 0.12"}}, "notes": ["Rh(C2H4)2(acac)* is bound differently on the clean face (Rh to 2 Rh; C to 1 Rh (×3); H to 1 Rh; O to 1 Rh (×2)), so the two faces' values are of unlike states.", "In RPBE the reactant lies above the free molecule at this structure, so barriers and rates from that state mean little there."], "doubts": ["The barrier to getting through the layer from the gas has no estimate here, and may be what limits this step.", "Some of these results are doubtful; see the notes after them."], "notes_on_the_results": {"doubts": ["Rh(C2H4)2(acac)*, with the layer, moves an atom of the slab by about 0.85 Å, so it doesn't simply lie on the face as that was cut.", "On a rigid slab the saddle has no imaginary mode, so its lowest one is left out of the rates."]}, "run_times": ["a search for a fragment's layers with the learned potential PET-MAD (160 atoms): 5,590 s on 16 vCPUs (Intel Xeon).", "anneals by molecular dynamics, and relaxations with a learned potential, and not DFT (134 atoms): 45 s on one shared H100.", "relaxations with a learned potential, and not DFT (134 atoms): 1 s on one shared H100.", "rev-vdW-DF2 relaxation of a slab in our DFT code, 5 runs (134 atoms): 206 to 1,100 s each on 16 vCPUs (AMD EPYC, Intel Xeon).", "rev-vdW-DF2 single point on a slab in our DFT code, with a search for lower electronic states, 4 runs (134 to 161 atoms): 84 to 604 s each on 16 vCPUs (AMD EPYC).", "a search for a fragment's poses with the learned potential PET-MAD (147 atoms): 2,095 s on 16 vCPUs (AMD EPYC).", "a search for a step's saddles with the learned potential PET-MAD, 3 runs (147 to 161 atoms): 4,169 to 5,688 s each on 16 vCPUs (AMD EPYC, Intel Xeon).", "a search for a fragment's poses among spectators with the learned potential PET-MAD (161 atoms): 3,212 s on 16 vCPUs (AMD EPYC).", "rev-vdW-DF2 search for a saddle and its ends in our DFT code, with the learned potential PET-MAD choosing the steps, 2 runs (161 atoms): 2,422 to 29,510 s each on 16 vCPUs (AMD EPYC, Intel Xeon).", "r²SCAN+rVV10 single point on a slab in our DFT code, with a search for lower electronic states, 2 runs (134 to 161 atoms): 391 to 945 s each on 16 vCPUs (AMD EPYC, Intel Xeon).", "optB88-vdW single point on a slab in our DFT code, with a search for lower electronic states, 2 runs (134 to 161 atoms): 98 to 172 s each on 16 vCPUs (AMD EPYC).", "RPBE single point on a slab in our DFT code, with a search for lower electronic states, 2 runs (134 to 161 atoms): 69 to 131 s each on 16 vCPUs (AMD EPYC, Intel Xeon).", "rev-vdW-DF2 force constants of an adsorbate by finite differences in our DFT code, 5 runs (161 atoms): 1,779 to 3,065 s each on 16 vCPUs (AMD EPYC, Intel Xeon)."]}